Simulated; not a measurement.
{"formula": "Fr2TeO2F4", "space_group": "C2/m", "property": "band gap under pressure", "method": {"name": "r²SCAN, from cells of slightly less and more volume with the shape and atoms relaxed, at 0 K", "program": "dft", "known_error": "In our tests of r²SCAN on nine mostly stiff crystals without moments, the gap's dE/d ln V was on average 1.0 eV from the measured one and its dE/dP 7 meV per GPa, though a soft crystal's error per GPa can be many times that."}, "notes": ["The slopes leave out spin–orbit coupling, which can change them.", "The remaining notes are on the crystal's structure and ground state.", "Nearly all the compounds of Fr from which the hull is built are copies of like elements' compounds, so a missing competing phase is likelier than usual.", "The gap in r²SCAN is typically 20 to 30% too narrow, by our tests."], "caution": "Some of these results are doubtful; see the notes after them.", "values": {"gap_slope_with_pressure_meV_per_GPa": 32.8, "gap_slope_with_log_volume_eV": -0.7, "least_direct_gap_slope_with_log_volume_eV": -0.7, "hydrostatic_bulk_modulus_GPa": 21.2}, "structure": {"cell": {"a": 11.179, "b": 6.45, "c": 5.135, "beta": 92.89}, "sites": [["Fr", "4i", 0.3239, 0, 0.6934], ["Te", "2a", 0, 0, 0], ["O", "4i", 0.1409, 0, 0.1872], ["F", "8j", 0.0622, 0.2193, 0.7799]], "relaxed_in": "r²SCAN", "starting_structure": "a guess, made by putting other elements into another crystal's structure, with its cell estimated from like compounds, by learned potentials and a fit to DFT's volumes"}, "ground_state": {"method": "r²SCAN", "program": "dft", "energy_above_hull_meV_per_atom": 0, "band_gap_eV": 3.74, "band_gap_with_spin_orbit_eV": 3.72, "magnetic_order": "none"}, "notes_on_the_results": {"notes": ["With 2% less and more volume (steps of 0.02 in ln V), and the shape and atoms relaxed, the pressure changes by +0.45 and −0.40 GPa, which is a bulk modulus of 21.2 GPa. Each 1% of volume changes a by 0.19%, b by 0.24% and c by 0.58%, and the angles too.", "The r²SCAN gap changes by +14 meV when squeezed and by −14 meV when stretched, so dE/d ln V is −0.70 eV and dE/dP is 32.8 meV per GPa.", "The gap stays direct, so the least direct gap has nearly the same slope.", "A slope of under 1 eV in the volume is within the method's error, so even its sign is unsure."]}, "run_times": {"this_property": ["r²SCAN relaxation in a fixed cell, 7 runs (9 atoms, 216 k-points): from 17 s (1 step) to 49 s (6 steps) on 16 vCPUs (Intel Xeon), summing to 3.7 min.", "r²SCAN single point with band energies, 3 runs (9 atoms, 48 k-points): from 20 s (bands at 47 k-points) to 25 s (bands at 68 k-points) on 4 vCPUs (Intel Xeon), summing to 69 s.", "Together these used 64 vCPU-minutes."]}}